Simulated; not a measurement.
{"series": "Knocking atoms off bare TiN(100), then modified (added H: 12 in the cell, or 16.8 per nm²), along the normal", "what_changes": "the kicked atoms", "about": "These values are gathered from the members' own records, and the series may have further members that aren't given here. A pair of members is compared in the methods that have both. The methods disagree on it if two put it in opposite orders, each by more than any stated margin, and it's otherwise too close to tell if one is within that margin. Signs are counted likewise. A percentage is null where the mean size is within the margin. Agreement between methods doesn't show that they're right.", "quantities": [{"quantity": "the least kick that takes it off, in eV", "methods_and_checks": ["Molecular dynamics in r²SCAN in VASP, on few k-points, with each threshold found to within 3%. Where surfaces are compared, each has one site, chosen for its few bonds to the host, and beside a foreign atom if any is. It needn't be the easiest site. A group's atoms all get the same velocity, and the threshold for a recoil of just one of them could be quite different. A sample was searched again in other functionals. Three thresholds in r²SCAN were checked against electron-beam damage. A threshold's largest part is the energy to free an atom, which was checked by 24 elements' cohesive energies, without zero-point or spin–orbit terms. In r²SCAN those are a mean of 0.36 eV (6%) off, and the differences between elements 0.51 eV (25%), of which 94% have the right sign. The three thresholds meet the marks that were set beforehand, and those differences miss theirs, of 20%. Neither check has a surface of this sort, so it's unchecked."], "members": [{"member": "NH₃ from atom 50, with 1 bond to Ti", "note": "Its own record lists doubts.", "r²SCAN": 1.55}, {"member": "Ti from atom 56, with 6 bonds to H and N", "note": "TiH₃ leaves. It probably has to squeeze past another atom.", "r²SCAN": 8.24}, {"member": "TiH from atom 56, with 6 bonds to H, N and Ti", "note": "The search was stopped unfinished, for want of computing time. A kick of 9.913 eV took the Ti off, as TiH₃. One of 7.684 eV didn't."}]}, {"quantity": "the frozen removal energy, in eV", "methods_and_checks": ["In VASP, on few k-points. The energy to take the kicked atoms far away with every atom frozen, theirs and the slab's, as single points on the r²SCAN structure. The slab and the free atoms are each neutral, and each the lowest that a few starting spins led to. The other methods start from r²SCAN's electronic states, and only rVV10 has long-range dispersion. Nothing relaxes, so it's more than a desorption energy. It can't be measured."], "members": [{"member": "NH₃ from atom 50, with 1 bond to Ti", "note": "Its own record lists doubts.", "r²SCAN": 1.53, "r²SCAN+rVV10": 1.7, "PBEsol": 1.57, "RPBE": 1.01}, {"member": "Ti from atom 56, with 6 bonds to H and N", "r²SCAN": 8.7, "r²SCAN+rVV10": 9.01, "PBEsol": 10.22, "RPBE": 8.42}, {"member": "TiH from atom 56, with 6 bonds to H, N and Ti", "r²SCAN": 8.28, "r²SCAN+rVV10": 8.63, "PBEsol": 9.57, "RPBE": 7.64}], "agreement": {"margin": 0.1, "all methods": {"on_each_member's_sign": {"agree": 3, "disagree": 0}, "on_each_pair's_order": {"agree": 3, "disagree": 0}}, "r²SCAN+rVV10 against r²SCAN": {"on_each_member's_sign": {"agree": 3, "disagree": 0}, "on_each_pair's_order": {"agree": 3, "disagree": 0}, "mean_difference": 0.277, "mean_absolute_difference_as_percent_of_the_mean_size": 4.5, "mean_absolute_difference_in_changes_between_members_as_percent_of_their_mean_size": 2.5}, "PBEsol against r²SCAN": {"on_each_member's_sign": {"agree": 3, "disagree": 0}, "on_each_pair's_order": {"agree": 3, "disagree": 0}, "mean_difference": 0.95, "mean_absolute_difference_as_percent_of_the_mean_size": 15.4, "mean_absolute_difference_in_changes_between_members_as_percent_of_their_mean_size": 20.6}, "RPBE against r²SCAN": {"on_each_member's_sign": {"agree": 3, "disagree": 0}, "on_each_pair's_order": {"agree": 3, "disagree": 0}, "mean_difference": -0.48, "mean_absolute_difference_as_percent_of_the_mean_size": 7.8, "mean_absolute_difference_in_changes_between_members_as_percent_of_their_mean_size": 5.0}}}]}